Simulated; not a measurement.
{"formula": "Ca4NiPt", "space_group": "C2/c", "property": "plasma frequency and Fermi velocity", "method": {"name": "r²SCAN", "program": "The DFT code and BoltzTraP2 26.3.1", "known_error": "In our tests on 28 metals, its plasma frequencies missed the measured ones by 13% in the median and were mostly too high, most of all in the magnets Fe and FeSn, at 1.7 and 2.6 times the measured."}, "notes": ["BoltzTraP2 interpolated the bands from 3716 irreducible k-points. The sums over the Fermi surface are at 300 K, without spin–orbit coupling. The plasma frequency is Drude's, unscreened. All electrons are taken to have one mean free path λ, which isn't calculated. Correlations that make electrons heavier are left out.", "These are the figures of the magnetic order that is given, and can change much with that order."], "caution": "The crystal's structure or ground state is in some doubt; see the notes after the results.", "values": {"plasma_frequency_eV": 2.44, "rms_fermi_velocity_1e5_m_per_s": 3.52, "resistivity_times_mean_free_path_1e-16_ohm_m2": 31.5, "lowest_plasma_frequency_eV": 2.16, "highest_plasma_frequency_eV": 2.77, "resistivity_times_mean_free_path_along_best_axis_1e-16_ohm_m2": 24.7, "resistivity_times_mean_free_path_along_worst_axis_1e-16_ohm_m2": 39.5, "spin_polarisation_of_current_percent": -5}, "structure": {"cell": {"a": 9.189, "b": 13.353, "c": 6.46, "beta": 125.14}, "sites": [["Ca", "8f", 0.1303, 0.1807, 0.0987], ["Ca", "8f", 0.198, 0.4434, 0.2616], ["Ni", "4e", 0, 0.0037, 0.25], ["Pt", "4e", 0, 0.635, 0.25]], "relaxed_in": "r²SCAN", "starting_structure": "a calculated one from the Alexandria database"}, "ground_state": {"method": "r²SCAN", "program": "dft", "energy_above_hull_meV_per_atom": 74, "magnetic_order": "ferromagnetic", "kind_of_order_is_decided_in_this_method": false}, "notes_on_the_results": {"notes": ["The plasma frequency is 2.77 eV at 17° from c, 2.35 at 17° from the normal to the bc plane and 2.16 along b, with a root mean square of 2.44.", "The resistivity times λ is 24.7 × 10⁻¹⁶ Ω m² at 11° from c, 33.8 at 11° from the normal to the bc plane and 39.5 along b, with a harmonic mean of 31.5.", "The mean plasma frequency is 1.68 eV for the majority spin and 1.77 eV for the minority spin, which add in squares. In these sums the two spins have 0.23 and 0.26 states per eV and atom, with root-mean-square velocities of 3.53 and 3.51 × 10⁵ m/s. With one relaxation time, the current's spin polarisation is 5%, in favour of the minority spin.", "The remaining notes are on the crystal's structure and ground state.", "The magnetic order is undecided, since the lowest states are too close to rank with confidence. DFT often gives a metal weak moments that the real one lacks, so this one's may not be real."]}, "run_times": {"this_property": ["r²SCAN single point with band energies, 16 runs (12 atoms, 288 k-points, spin-polarised): from 42 s (bands at 72 k-points) to 97 s (bands at 620 k-points) on 16 vCPUs (AMD EPYC), summing to 21 min.", "BoltzTraP2, band interpolation and Boltzmann transport, 4 runs (12 atoms, 13 bands): from 3 s (72 irreducible k-points) to 14 s (1,370 irreducible k-points) on 4 vCPUs, summing to 27 s.", "BoltzTraP2, band interpolation and Boltzmann transport (12 atoms, 13 bands, 3,716 irreducible k-points): 66 s on 32 vCPUs (AMD EPYC).", "Together these used 6.1 vCPU-hours."]}}